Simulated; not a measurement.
{"formula": "SnGe7Te8", "space_group": "R3m", "property": "point defect", "of": {"defect": "In on Sn's site"}, "method": {"name": "r²SCAN+rVV10 supercell at one k-point, searched from several starting structures in PBEsol, corrected for its size, and set against HSE06's band edges, with the energies from a larger supercell of 128 atoms at four k-points", "program": "VASP 6.6.1, with our DFT code for the band edges and the permittivity, and pydefect 0.10.1 for the correction", "known_error": "Twenty donors' levels were 0.15 eV from measured ones on average, but the seven deeper than 0.1 eV were 0.4 off and the worst 1.4; formation energies were 0.5 eV off for Schottky and Frenkel pairs, nearly all in halides, and a like calculation of neutral oxygen vacancies was 0.8 eV off; those tests had no larger supercell."}, "notes": ["Only the nearest neighbours are listed, so longer bonds may be left out.", "The remaining notes are on the crystal's structure and ground state.", "The ground state's two gaps alone don't show whether spin–orbit coupling has inverted the bands."], "caution": "Some of these results are doubtful; see the notes after them.", "values": {"host_band_gap_eV": 0.56, "stable_charges": [0, -1], "transition_levels": [{"charges": "0/-1", "above_valence_band_eV": 0.0, "below_conduction_band_eV": 0.55, "kind": "shallow acceptor"}], "formation_energy_with_fermi_level_at_valence_band_top_eV": {"0": 0.48, "-1": 0.48}, "formation_energy_with_fermi_level_in_mid_gap_eV": 0.21, "growth_for_these_energies": {"favours_the_defect": "most", "chemical_potentials_from_elements_at_0_K_eV": {"In": -0.92, "Sn": -0.43}, "in_equilibrium_with": ["the phases into which the crystal would decompose, in its place", "elemental Ge", "solid GeTe from Alexandria", "solid InGeTe₃ (structure by analogy)"]}}, "structure": {"cell": {"a": 8.415, "c": 21.837}, "sites": [["Sn", "3a", 0, 0, 0], ["Ge", "3a", 0, 0, 0.4979], ["Ge", "9b", 0.1672, 0.8328, 0.3267], ["Ge", "9b", 0.1662, 0.8338, 0.8279], ["Te", "3a", 0, 0, 0.2611], ["Te", "3a", 0, 0, 0.7614], ["Te", "9b", 0.1619, 0.8381, 0.5923], ["Te", "9b", 0.1685, 0.8315, 0.0964]], "relaxed_in": "r²SCAN+rVV10", "starting_structure": "an ordered model of a disordered alloy, made by putting other elements into a structure from the Materials Project or the Crystallography Open Database and relaxing it with the learned potential PET-OMat"}, "ground_state": {"method": "r²SCAN+rVV10", "program": "our DFT code", "energy_above_hull_meV_per_atom": 30, "magnetic_order": "none"}, "notes_on_the_results": {"notes": ["Charges from +1 to −1 were calculated, in a supercell of 64 atoms whose images lie 12.1 Å apart. There, at one mean-value k-point, away from Γ, VASP relaxed six defect structures with PBEsol, and then, with r²SCAN+rVV10, the best at each charge that the defect held. A relaxation stops, often at its first step in the second functional, once it is predicted to gain under 4 meV more in the first or 8 meV in the second, and that gain is counted. One that runs out of steps may have up to 50 meV left. The size correction (after Kumagai and Oba) uses a static permittivity of 34 to 93 by axis, from our DFT code's perturbation theory with r²SCAN. That functional gives this crystal a direct gap of only 0.38 eV, so the permittivity is a rough one, from a coarse k-mesh that avoids the points of high symmetry.", "Aligned by the mean electrostatic potential, HSE06's valence-band top lies 0.08 eV below r²SCAN+rVV10's, and its conduction-band bottom 0.11 eV above r²SCAN+rVV10's, whose gap is 0.37 eV with the supercell's settings. These values leave out spin–orbit coupling, which narrows the ground state's gap by 0.02 eV. Unless it is said below, a deep level stays put while those edges move, so its depth changes by that edge's shift.", "With r²SCAN+rVV10, VASP also relaxed the states that the first supercell counted, and that come within 1 eV of being stable, in a larger supercell, of 128 atoms whose images lie 16.8 Å apart, and corrected them likewise. That changed their energies by +0.18 eV at +1, +0.07 eV at 0 and −0.03 eV at −1. Those relaxations had one k-point, and the energies are from a last single point on a shifted 2×2×2 mesh, which is four k-points. In the first supercell the perfect crystal's atoms relaxed by 0.17 Å (root mean square) from the structure that gives its band edges, and in the larger by only 0.02 Å. So the first move is taken to be an artefact of that cell's one k-point, and those changes include undoing it. The search for the defect's site and structures, and for the charges that it holds, was made in the first cell, so a lower site or state may have been missed, and the bond lengths that are given here are rough. The results include those changes, while the structures and the energy of any state that wasn't run there are the first cell's. Counting from the valence-band top, the first cell alone gave (0/−1) at 0.04 eV.", "The level (0/−1) is shallow: no deeper state of its hole was found by a search that began in PBEsol, and a hydrogen-like model with a calculated band mass of 0.13 free-electron masses binds it by under 0.01 eV.", "At a charge of −1, it has 6 Te at 3.01 to 3.23 Å, where Sn had 6 Te at 2.98 to 3.23 Å.", "These energies put the crystal 30 meV per atom above its competing phases of other formulas, which is within the functional's error, so it is taken as level with them, which narrows the chemical potentials' range or fixes them.", "With the Fermi level at the valence-band top, the formation energy is 0.67 eV at a charge of +1. By these runs that charge is never stable, and in a larger cell the defect may not keep it.", "With the Fermi level less than 0.07 eV below the conduction-band bottom its energy is below zero, so it would form until it had pushed the Fermi level back.", "The remaining notes are on the crystal's structure and ground state.", "In r²SCAN+rVV10, a gap as narrow as this crystal's is often half the real one, or less."]}, "run_times": {"this_property": ["Our DFT code, r²SCAN single point, 2 runs (16 atoms): 9 s (3×3×3 k-mesh) and 27 s (108 k-points) on 4 vCPUs (Intel Xeon 6975P-C).", "Our DFT code, r²SCAN single point with band energies, 4 runs (16 atoms): from 13 s (4×4×4 k-mesh, bands at 3 k-points) to 1.9 min (4×4×4 k-mesh, bands at 50 k-points) on 4 vCPUs, summing to 3.2 min.", "Our DFT code, HSE06 single point with band energies (16 atoms, 50 k-points, bands at 3 k-points): 4.4 min on 16 vCPUs (AMD EPYC).", "Our DFT code, r²SCAN DFPT permittivity and Born charges with their ground state (16 atoms, 25 k-points): 4.3 min on 16 vCPUs (AMD EPYC).", "Our DFT code, r²SCAN DFPT Γ-point phonons with their ground state (16 atoms, 25 k-points): 29 min on 16 vCPUs (AMD EPYC).", "pydefect, finite-size charge corrections, 10 runs: 2 to 3 s each on 4 vCPUs, summing to 24 s.", "Its runs, timed or not, include those on the perfect crystal, and any on an element, but not those behind its hull of competing phases."]}}